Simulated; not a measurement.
{"series": "H going under Mo(100)", "what_changes": "the coverage", "about": "These values are gathered from the members' own records, and the series may have further members that aren't given here. A pair of members is compared in the methods that have both. The methods disagree on it if two put it in opposite orders, each by more than any stated margin, and it's otherwise too close to tell if one is within that margin. Signs are counted likewise. A percentage is null where the mean size is within the margin. Agreement between methods doesn't show that they're right.", "quantities": [{"quantity": "the shallow state's energy over that on the face, in eV", "methods_and_checks": ["Plane-wave PAW DFT in VASP 6.6.1, with its usual datasets at 450 eV. rev-vdW-DF2 made the structures, from the proposals of the learned potential PET-MAD. RPBE, BEEF-vdW and r²SCAN+rVV10 are single points on those, with all lengths scaled to each one's own lattice. The face is an ideal one, in a small cell with no other defect, and energies are electronic unless they say otherwise. The shallow zone is the first 2 to 3 Å under the face, and the deep one the next as many. The values are for one atom going under, while any others stay on the face. Our check against measurements, mostly quoted ones, had only lone atoms in pure metals, with no halogen and only two on a lattice site. It added the interstitials' zero-point energies. For the deepest H's energy against the enthalpy of solution in the bulk, in 14 cases (H), rev-vdW-DF2 was off by a mean 0.11 eV (24% of their mean size), and by 21% in the changes between them, which met our mark. The first figure is 42% in RPBE, 52% in BEEF-vdW and 23% in r²SCAN+rVV10. For the face's state against the deepest, beside the enthalpy of segregation, in 15 cases (C, S, Si and H), rev-vdW-DF2 was off by a mean 0.29 eV (23% of their mean size), and by 56% in the changes between them, which missed our mark. The first figure is 25% in RPBE, 25% in BEEF-vdW and 30% in r²SCAN+rVV10. Those on a lattice site were off by 0.70 eV (50%) and 0.75 eV (79%), against measurements that we had marked beforehand as weak. For the barriers against measured ones, most of which are of diffusion in the bulk and were set beside the inner hop's, in 15 cases (C, H, N and O), rev-vdW-DF2 was off by a mean 0.24 eV (18% of their mean size), and by 34% in the changes between them, which missed our mark. The first figure is 17% in RPBE, 19% in BEEF-vdW and 19% in r²SCAN+rVV10."], "members": [{"member": "1.3 on each nm²", "rev-vdW-DF2": 1.22, "RPBE": 1.23, "BEEF-vdW": 1.25, "r²SCAN+rVV10": 1.27}, {"member": "10.1 on each nm²", "note": "The shallow state isn't the lowest that was found. A structure with a further guest on another site lies 0.21 eV lower, in rev-vdW-DF2 on the structures' mesh, and such structures weren't sought for themselves.", "rev-vdW-DF2": 0.98, "RPBE": 0.82, "BEEF-vdW": 0.91, "r²SCAN+rVV10": 0.88}, {"member": "15.1 on each nm²", "rev-vdW-DF2": 1.0, "RPBE": 0.92, "BEEF-vdW": 0.95, "r²SCAN+rVV10": 1.0}], "agreement": {"margin": 0.05, "all methods": {"on_each_member's_sign": {"agree": 3, "disagree": 0}, "on_each_pair's_order": {"agree": 2, "disagree": 0, "too_close_to_tell": 1}}, "RPBE against rev-vdW-DF2": {"on_each_member's_sign": {"agree": 3, "disagree": 0}, "on_each_pair's_order": {"agree": 2, "disagree": 0, "too_close_to_tell": 1}, "mean_difference": -0.0767, "mean_absolute_difference_as_percent_of_the_mean_size": 7.8, "mean_absolute_difference_in_changes_between_members_as_percent_of_their_mean_size": 70.8}, "BEEF-vdW against rev-vdW-DF2": {"on_each_member's_sign": {"agree": 3, "disagree": 0}, "on_each_pair's_order": {"agree": 2, "disagree": 0, "too_close_to_tell": 1}, "mean_difference": -0.03, "mean_absolute_difference_as_percent_of_the_mean_size": 4.7, "mean_absolute_difference_in_changes_between_members_as_percent_of_their_mean_size": 41.7}, "r²SCAN+rVV10 against rev-vdW-DF2": {"on_each_member's_sign": {"agree": 3, "disagree": 0}, "on_each_pair's_order": {"agree": 2, "disagree": 0, "too_close_to_tell": 1}, "mean_difference": -0.0167, "mean_absolute_difference_as_percent_of_the_mean_size": 4.7, "mean_absolute_difference_in_changes_between_members_as_percent_of_their_mean_size": 62.5}}}, {"quantity": "the deep state's energy over that on the face, in eV", "methods_and_checks": ["Plane-wave PAW DFT in VASP 6.6.1, with its usual datasets at 450 eV. rev-vdW-DF2 made the structures, from the proposals of the learned potential PET-MAD. RPBE, BEEF-vdW and r²SCAN+rVV10 are single points on those, with all lengths scaled to each one's own lattice. The face is an ideal one, in a small cell with no other defect, and energies are electronic unless they say otherwise. The shallow zone is the first 2 to 3 Å under the face, and the deep one the next as many. The values are for one atom going under, while any others stay on the face. Our check against measurements, mostly quoted ones, had only lone atoms in pure metals, with no halogen and only two on a lattice site. It added the interstitials' zero-point energies. For the deepest H's energy against the enthalpy of solution in the bulk, in 14 cases (H), rev-vdW-DF2 was off by a mean 0.11 eV (24% of their mean size), and by 21% in the changes between them, which met our mark. The first figure is 42% in RPBE, 52% in BEEF-vdW and 23% in r²SCAN+rVV10. For the face's state against the deepest, beside the enthalpy of segregation, in 15 cases (C, S, Si and H), rev-vdW-DF2 was off by a mean 0.29 eV (23% of their mean size), and by 56% in the changes between them, which missed our mark. The first figure is 25% in RPBE, 25% in BEEF-vdW and 30% in r²SCAN+rVV10. Those on a lattice site were off by 0.70 eV (50%) and 0.75 eV (79%), against measurements that we had marked beforehand as weak. For the barriers against measured ones, most of which are of diffusion in the bulk and were set beside the inner hop's, in 15 cases (C, H, N and O), rev-vdW-DF2 was off by a mean 0.24 eV (18% of their mean size), and by 34% in the changes between them, which missed our mark. The first figure is 17% in RPBE, 19% in BEEF-vdW and 19% in r²SCAN+rVV10."], "members": [{"member": "1.3 on each nm²", "rev-vdW-DF2": 1.2, "RPBE": 1.21, "BEEF-vdW": 1.24, "r²SCAN+rVV10": 1.26}, {"member": "10.1 on each nm²", "note": "The shallow state isn't the lowest that was found. A structure with a further guest on another site lies 0.21 eV lower, in rev-vdW-DF2 on the structures' mesh, and such structures weren't sought for themselves.", "rev-vdW-DF2": 1.08, "RPBE": 1.01, "BEEF-vdW": 1.07, "r²SCAN+rVV10": 1.09}, {"member": "15.1 on each nm²", "rev-vdW-DF2": 1.14, "RPBE": 1.06, "BEEF-vdW": 1.1, "r²SCAN+rVV10": 1.14}], "agreement": {"margin": 0.05, "all methods": {"on_each_member's_sign": {"agree": 3, "disagree": 0}, "on_each_pair's_order": {"agree": 2, "disagree": 0, "too_close_to_tell": 1}}, "RPBE against rev-vdW-DF2": {"on_each_member's_sign": {"agree": 3, "disagree": 0}, "on_each_pair's_order": {"agree": 2, "disagree": 0, "too_close_to_tell": 1}, "mean_difference": -0.0467, "mean_absolute_difference_as_percent_of_the_mean_size": 4.7, "mean_absolute_difference_in_changes_between_members_as_percent_of_their_mean_size": 75.0}, "BEEF-vdW against rev-vdW-DF2": {"on_each_member's_sign": {"agree": 3, "disagree": 0}, "on_each_pair's_order": {"agree": 2, "disagree": 0, "too_close_to_tell": 1}, "mean_difference": -0.00333, "mean_absolute_difference_as_percent_of_the_mean_size": 2.6, "mean_absolute_difference_in_changes_between_members_as_percent_of_their_mean_size": 66.7}, "r²SCAN+rVV10 against rev-vdW-DF2": {"on_each_member's_sign": {"agree": 3, "disagree": 0}, "on_each_pair's_order": {"agree": 2, "disagree": 0, "too_close_to_tell": 1}, "mean_difference": 0.0233, "mean_absolute_difference_as_percent_of_the_mean_size": 2.0, "mean_absolute_difference_in_changes_between_members_as_percent_of_their_mean_size": 50.0}}}, {"quantity": "the barrier from the face to the shallow state, in eV", "methods_and_checks": ["Plane-wave PAW DFT in VASP 6.6.1, with its usual datasets at 450 eV. rev-vdW-DF2 made the structures, from the proposals of the learned potential PET-MAD. RPBE, BEEF-vdW and r²SCAN+rVV10 are single points on those, with all lengths scaled to each one's own lattice. The face is an ideal one, in a small cell with no other defect, and energies are electronic unless they say otherwise. The shallow zone is the first 2 to 3 Å under the face, and the deep one the next as many. The values are for one atom going under, while any others stay on the face. Our check against measurements, mostly quoted ones, had only lone atoms in pure metals, with no halogen and only two on a lattice site. It added the interstitials' zero-point energies. For the deepest H's energy against the enthalpy of solution in the bulk, in 14 cases (H), rev-vdW-DF2 was off by a mean 0.11 eV (24% of their mean size), and by 21% in the changes between them, which met our mark. The first figure is 42% in RPBE, 52% in BEEF-vdW and 23% in r²SCAN+rVV10. For the face's state against the deepest, beside the enthalpy of segregation, in 15 cases (C, S, Si and H), rev-vdW-DF2 was off by a mean 0.29 eV (23% of their mean size), and by 56% in the changes between them, which missed our mark. The first figure is 25% in RPBE, 25% in BEEF-vdW and 30% in r²SCAN+rVV10. Those on a lattice site were off by 0.70 eV (50%) and 0.75 eV (79%), against measurements that we had marked beforehand as weak. For the barriers against measured ones, most of which are of diffusion in the bulk and were set beside the inner hop's, in 15 cases (C, H, N and O), rev-vdW-DF2 was off by a mean 0.24 eV (18% of their mean size), and by 34% in the changes between them, which missed our mark. The first figure is 17% in RPBE, 19% in BEEF-vdW and 19% in r²SCAN+rVV10."], "members": [{"member": "1.3 on each nm²", "rev-vdW-DF2": 1.23, "RPBE": 1.24, "BEEF-vdW": 1.26, "r²SCAN+rVV10": 1.28}, {"member": "10.1 on each nm²", "note": "The shallow state isn't the lowest that was found. A structure with a further guest on another site lies 0.21 eV lower, in rev-vdW-DF2 on the structures' mesh, and such structures weren't sought for themselves.", "rev-vdW-DF2": 0.99, "RPBE": 0.83, "BEEF-vdW": 0.91, "r²SCAN+rVV10": 0.89}, {"member": "15.1 on each nm²", "rev-vdW-DF2": 1.15, "RPBE": 1.08, "BEEF-vdW": 1.12, "r²SCAN+rVV10": 1.17}], "agreement": {"margin": 0.05, "all methods": {"on_each_member's_sign": {"agree": 3, "disagree": 0}, "on_each_pair's_order": {"agree": 3, "disagree": 0}}, "RPBE against rev-vdW-DF2": {"on_each_member's_sign": {"agree": 3, "disagree": 0}, "on_each_pair's_order": {"agree": 3, "disagree": 0}, "mean_difference": -0.0733, "mean_absolute_difference_as_percent_of_the_mean_size": 7.1, "mean_absolute_difference_in_changes_between_members_as_percent_of_their_mean_size": 70.8}, "BEEF-vdW against rev-vdW-DF2": {"on_each_member's_sign": {"agree": 3, "disagree": 0}, "on_each_pair's_order": {"agree": 3, "disagree": 0}, "mean_difference": -0.0267, "mean_absolute_difference_as_percent_of_the_mean_size": 4.2, "mean_absolute_difference_in_changes_between_members_as_percent_of_their_mean_size": 45.8}, "r²SCAN+rVV10 against rev-vdW-DF2": {"on_each_member's_sign": {"agree": 3, "disagree": 0}, "on_each_pair's_order": {"agree": 3, "disagree": 0}, "mean_difference": -0.01, "mean_absolute_difference_as_percent_of_the_mean_size": 5.0, "mean_absolute_difference_in_changes_between_members_as_percent_of_their_mean_size": 62.5}}}, {"quantity": "the barrier from the shallow state to the deep state, in eV", "methods_and_checks": ["Plane-wave PAW DFT in VASP 6.6.1, with its usual datasets at 450 eV. rev-vdW-DF2 made the structures, from the proposals of the learned potential PET-MAD. RPBE, BEEF-vdW and r²SCAN+rVV10 are single points on those, with all lengths scaled to each one's own lattice. The face is an ideal one, in a small cell with no other defect, and energies are electronic unless they say otherwise. The shallow zone is the first 2 to 3 Å under the face, and the deep one the next as many. The values are for one atom going under, while any others stay on the face. Our check against measurements, mostly quoted ones, had only lone atoms in pure metals, with no halogen and only two on a lattice site. It added the interstitials' zero-point energies. For the deepest H's energy against the enthalpy of solution in the bulk, in 14 cases (H), rev-vdW-DF2 was off by a mean 0.11 eV (24% of their mean size), and by 21% in the changes between them, which met our mark. The first figure is 42% in RPBE, 52% in BEEF-vdW and 23% in r²SCAN+rVV10. For the face's state against the deepest, beside the enthalpy of segregation, in 15 cases (C, S, Si and H), rev-vdW-DF2 was off by a mean 0.29 eV (23% of their mean size), and by 56% in the changes between them, which missed our mark. The first figure is 25% in RPBE, 25% in BEEF-vdW and 30% in r²SCAN+rVV10. Those on a lattice site were off by 0.70 eV (50%) and 0.75 eV (79%), against measurements that we had marked beforehand as weak. For the barriers against measured ones, most of which are of diffusion in the bulk and were set beside the inner hop's, in 15 cases (C, H, N and O), rev-vdW-DF2 was off by a mean 0.24 eV (18% of their mean size), and by 34% in the changes between them, which missed our mark. The first figure is 17% in RPBE, 19% in BEEF-vdW and 19% in r²SCAN+rVV10."], "members": [{"member": "1.3 on each nm²", "rev-vdW-DF2": 0.36, "RPBE": 0.35, "BEEF-vdW": 0.34, "r²SCAN+rVV10": 0.39}, {"member": "10.1 on each nm²", "note": "The shallow state isn't the lowest that was found. A structure with a further guest on another site lies 0.21 eV lower, in rev-vdW-DF2 on the structures' mesh, and such structures weren't sought for themselves.", "rev-vdW-DF2": 0.32, "RPBE": 0.4, "BEEF-vdW": 0.37, "r²SCAN+rVV10": 0.43}], "agreement": {"margin": 0.05, "all methods": {"on_each_member's_sign": {"agree": 2, "disagree": 0}, "on_each_pair's_order": {"agree": 0, "disagree": 0, "too_close_to_tell": 1}}, "RPBE against rev-vdW-DF2": {"on_each_member's_sign": {"agree": 2, "disagree": 0}, "on_each_pair's_order": {"agree": 0, "disagree": 0, "too_close_to_tell": 1}, "mean_difference": 0.035, "mean_absolute_difference_as_percent_of_the_mean_size": 13.2, "mean_absolute_difference_in_changes_between_members_as_percent_of_their_mean_size": null}, "BEEF-vdW against rev-vdW-DF2": {"on_each_member's_sign": {"agree": 2, "disagree": 0}, "on_each_pair's_order": {"agree": 0, "disagree": 0, "too_close_to_tell": 1}, "mean_difference": 0.015, "mean_absolute_difference_as_percent_of_the_mean_size": 10.3, "mean_absolute_difference_in_changes_between_members_as_percent_of_their_mean_size": null}, "r²SCAN+rVV10 against rev-vdW-DF2": {"on_each_member's_sign": {"agree": 2, "disagree": 0}, "on_each_pair's_order": {"agree": 0, "disagree": 0, "too_close_to_tell": 1}, "mean_difference": 0.07, "mean_absolute_difference_as_percent_of_the_mean_size": 20.6, "mean_absolute_difference_in_changes_between_members_as_percent_of_their_mean_size": null}}}]}